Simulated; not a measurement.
{"formula": "Cs(HF)(H2PO4)", "space_group": "Pbca", "property": "Bader charges", "method": {"name": "r²SCAN, with Bader's analysis of the density", "program": "our DFT code", "known_error": "In our tests on over 100 crystals, our DFT code's and VASP's mean charges of an element differed by 0.01 e in the median, and by about 0.3 e at most, in perchlorates, where our DFT code's match a calculation with all the electrons."}, "notes": ["Sites are numbered by element in the order of the structure's list, and are given only where an element's atoms differ by 0.05 e or more.", "A Bader charge is not an oxidation state: in a salt it's usually smaller, and in an alloy it also counts how the atoms share the space.", "Our own script averages the atoms' charges, and gives any maximum of the density on a bond between two like atoms of a non-metal or metalloid to those atoms.", "The remaining notes are on the crystal's structure and ground state.", "The gap in r²SCAN is typically 20 to 30% too narrow, by our tests."], "values": {"mean_charges_e": {"Cs": 0.93, "H": 0.69, "P": 3.88, "O": -1.51, "F": -0.81}, "charges_of_unlike_sites_e": {"O1": -1.55, "O2": -1.49, "O3": -1.49, "O4": -1.53}, "mean_basin_volumes_Å3": {"Cs": 37.3, "H": 1.2, "P": 2.9, "O": 18.3, "F": 19.5}}, "structure": {"cell": {"a": 7.887, "b": 9.505, "c": 14.742}, "sites": [["Cs", "8c", 0.2019, 0.0723, 0.1659], ["H", "8c", 0.0152, 0.6598, 0.9614], ["H", "8c", 0.0545, 0.2003, 0.8012], ["H", "8c", 0.2183, 0.4862, 0.4275], ["P", "8c", 0.1907, 0.2023, 0.4405], ["O", "8c", 0.051, 0.2085, 0.3701], ["O", "8c", 0.1129, 0.1552, 0.534], ["O", "8c", 0.1744, 0.5852, 0.4177], ["O", "8c", 0.2109, 0.6619, 0.9513], ["F", "8c", 0.0497, 0.1354, 0.7453]], "relaxed_in": "r²SCAN", "starting_structure": "a measured one from the Crystallography Open Database"}, "ground_state": {"method": "r²SCAN", "program": "our DFT code", "energy_above_hull_meV_per_atom": 0, "magnetic_order": "none"}, "run_times": {"this_property": ["Our DFT code, r²SCAN single point with Bader charges (80 atoms, 36 k-points): 27 s on 16 vCPUs (AMD EPYC)."]}}